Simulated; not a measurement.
{"formula": "K3NaTe4", "space_group": "Immm", "property": "refractive index and optical absorption", "method": {"name": "r²SCAN+rVV10 by independent particles, moved to HSE06's gap, without excitons, local fields, phonons or spin–orbit coupling", "program": "dft", "known_error": "In our tests on 54 crystals with direct gaps over 1.2 eV, it missed the refractive index measured below the gap by 3% on average, while Abbe numbers were about a quarter too high, and absorption near the edge was often only half the measured."}, "notes": ["Local fields, which are strong in a molecule or a molecular ion, would lower the index most along its bonds, and can halve the birefringence. If p, d or f levels of Te form a band edge, spin–orbit coupling mixes them, which can brighten a weak or forbidden transition, though not one that parity forbids, and can shrink the spread between polarisations.", "Coordinates of k are in the reciprocal axes of the conventional cell."], "caution": "Some of these results are doubtful; see the notes after them.", "structure": {"cell": {"a": 5.146, "b": 6.509, "c": 19.222}, "sites": [["K", "2a", 0, 0, 0], ["K", "4j", 0.5, 0, 0.2946], ["Na", "2c", 0.5, 0.5, 0], ["Te", "8l", 0, 0.2865, 0.3749]], "relaxed_in": "r²SCAN+rVV10", "starting_structure": "a calculated one from the Alexandria database"}, "values": {"refractive_index_at_long_wavelengths": 2.17, "electronic_permittivity": 4.69, "refractive_index_at_589_nm": 2.38, "refractive_index_at_589_nm_by_polarisation": {"along a": 1.93, "along b": 3.05, "along c": 1.98}, "birefringence_at_long_wavelengths": 0.76, "birefringence_at_589_nm": 1.121, "abbe_number": null, "onset_of_direct_absorption_at_1_per_μm_eV": 2.84, "onset_above_band_gap_eV": 2.21, "onset_of_direct_absorption_at_10_per_μm_eV": 3.13, "direct_absorption_at_589_nm_per_μm": 0.31, "efficiency_of_an_ideal_solar_cell_0.5_μm_thick_by_direct_absorption_percent": 3.1}, "ground_state": {"method": "r²SCAN+rVV10", "program": "dft", "energy_above_hull_meV_per_atom": 88, "magnetic_order": "none"}, "notes_on_the_results": {"notes": ["Every transition is moved up by 0.51 eV, which makes the least direct gap 1.21 eV, as in HSE06. The band gap in HSE06 is 0.63 eV, and without phonons nothing is absorbed between the two.", "The transition across r²SCAN+rVV10's least direct gap, at a point near k = (0, 0.5, 0), is forbidden or nearly so: its Kane energy 2|p|²/m is under 0.01 eV. The first transition at that point whose mean Kane energy is 1 eV or more lies 1.92 eV higher.", "Direct absorption that is under 1 per μm, but can still matter in a thick piece, begins at the least direct gap of 1.21 eV.", "Some polarisation reaches 1 per μm at 2.46 eV, and at 3.49 eV all of them do, a spread of 1.03 eV. By axis, it is first reached at 3.30 eV along a, 2.46 eV along b and 3.49 eV along c. In between, the strongest absorption falls back to 1.1 per μm, at 2.79 eV.", "Up to 8 eV, the mean ε₂, smoothed by 0.1 eV, has peaks of 11 at 3.4 eV and 6.9 at 6.3 eV.", "Light of 589 nm lies above the direct gap, so the index there is the real part of a complex one, which we haven't tested and which can change fast with the wavelength. The mean index rises by 0.2338 from 656 to 486 nm, for an Abbe number of 5.9, which doesn't count, since the crystal absorbs at or near those wavelengths.", "Sunlight (AM1.5G) offers 61.3 mA/cm² above the band gap of 0.63 eV, of which a film 500 nm thick on a mirror, with no reflection at its front, absorbs 10.8 by direct transitions. With only the radiative loss of a perfect absorber with that gap, a film's efficiency would be 3.1%. With so indirect a gap a real film also absorbs with a phonon's help, as silicon does, and could be far more efficient.", "Spin–orbit coupling, which is left out, narrows the band gap by 0.08 eV, but hardly changes the least direct one.", "The onsets share the error of HSE06's gap. In our tests on 27 semiconductors to which it gave under 1 eV, HSE06 missed the measured gap by 0.2 eV on average.", "The remaining notes are on the crystal's structure and ground state.", "In r²SCAN+rVV10, a gap as narrow as this crystal's is often half the real one, or less."]}, "run_times": {"this_property": ["HSE06 single point with band energies (8 atoms, 48 k-points, bands at 2 k-points): 21 s on 16 vCPUs (Intel Xeon).", "r²SCAN+rVV10 single point with independent-particle optics (8 atoms, 144 k-points, 104 bands, k·p interpolation between the k-points): 2.1 min on 4 vCPUs (Intel Xeon).", "r²SCAN+rVV10 single point with independent-particle optics (8 atoms, 144 k-points, 1 k-point for the optics, 15 empty bands): 46 s on 4 vCPUs (Intel Xeon).", "Together these used 17 vCPU-minutes."]}}